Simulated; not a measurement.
{"property": "adsorption energy", "adsorbate": "MoF6", "adsorbate_name": "molybdenum hexafluoride", "adsorbate_formula": "F6Mo", "surface": "bare anatase TiO₂(101)", "series": ["Adsorption of compounds of Mo on bare anatase TiO₂(101), changing the ligands", "Adsorption of MoF6 on bare oxides, changing the oxide"], "definition": "The energy of the slab with one adsorbate, less those of the relaxed clean slab and the free adsorbate, so that a negative one means binding. It has no zero-point, thermal or spin–orbit term.", "method": "Plane-wave PAW DFT, with a dipole correction and Gaussian smearing of 0.01 eV, extrapolated to none. r²SCAN+rVV10 relaxed the slabs at a cutoff of 570 eV with the Γ point. rev-vdW-DF2, RPBE-D3, HSE06-D3 and ωB97M-V are self-consistent single points on those structures, at 510 eV (570 for ωB97M-V). D3 is the dftd3 library's, with zero damping for RPBE and Becke–Johnson damping for HSE06. The free adsorbate is in a box, at Γ. The DFT code's cutoffs are the middle of a smooth edge, and its single points have its search for lower electronic states. The slab's runs have no spin, and that with the adsorbate was tested for a magnetic state.", "slab": "The slab was cut from the bulk crystal, with 4 corrugated layers, of which the lowest is held. Its back is bare and relaxed. Its cell has 96 O and 48 Ti, and one adsorbate on one side, which is 0.86 per nm².", "search": "The learned potential PET-MAD with D3 and another learned potential proposed poses from 240 starts and 48 further moves. DFT took a few steps in 12 trials, and went on to relax 4. The search was for the whole molecule, and didn't look for its reactions, whose products may lie much lower. Starts were put in contact, so a barrier may lie between the gas and a structure here.", "known_errors": "Against 25 measured energies of small molecules on bare MgO, TiO₂ and ZnO, r²SCAN+rVV10 passed our check. It missed them by 0.12 eV on average (20% of their mean), always binding too strongly, and changes between like cases by 0.08 eV (23%). The other methods' errors in the energies were 9% in rev-vdW-DF2, 17% in RPBE-D3, 24% in HSE06-D3 and 19% in ωB97M-V. None of those adsorbates had F or Mo, so this case counts as unchecked. In 76 adsorptions of molecules on silicon and, less often, its oxide and nitride, mostly weak ones, the mean differences from our values corrected to CCSD(T) were 8% (0.05 eV) for r²SCAN+rVV10, 10% for rev-vdW-DF2, 12% for ωB97M-V, 15% for RPBE-D3 and 17% for HSE06-D3. In 70 random cases, two searches that were at least as thorough as this one differed by over 0.05 eV in five (by up to 1.2 eV, or about 50%), and in a sixth only one of them found a minimum with the molecule whole. So a lower structure is missed in a few per cent or more. In 25 cases, 1.3 to 2 times the area moved the energy by 0.02 eV on average (1%), and 0.19 at most. In 27 cases on nine crystalline faces, a slab half as thick again moved it by 0.01 eV on average (1%) and 0.08 at most, but on rutile TiO₂(110) the thickness moved it by up to 0.3 eV (12%).", "adsorption_energy_eV": {"r²SCAN+rVV10": -0.65, "rev-vdW-DF2": -0.25, "RPBE-D3": -0.05, "HSE06-D3": -0.46, "ωB97M-V": -0.53}, "agreement": "The 5 functionals agree on the sign. They span 0.60 eV, or 92% of r²SCAN+rVV10's value.", "lower_product_from_another_start": {"about": "So in r²SCAN+rVV10 the whole adsorbate is at best metastable. The barrier to this wasn't calculated and may be high, and other products may lie lower.", "binding": "It is split into F5Mo (bonded to the surface's O and Ti) and F (bonded to the surface's Ti). Within the adsorbate 1 Mo–F bond opened. Within the slab 1 Ti–O bond opened.", "energy_from_the_same_zero_eV": {"r²SCAN+rVV10": -2.15, "rev-vdW-DF2": -1.71, "RPBE-D3": -1.79, "HSE06-D3": -2.28, "ωB97M-V": -2.23}}, "in_r²SCAN+rVV10": {"geometry": {"about": "A bond here is a distance within 0.4 Å of the sum of two covalent radii, or 0.3 Å with H.", "binding": "Its Mo is bonded to 1 O of the surface; 2 of its F are each bonded to 1 Ti of the surface.", "bonds_to_the_surface": {"adsorbate Mo (which had bonds to 6 F) to surface O (which had bonds to 3 Ti)": {"ang": [2.07], "bond_index_ICOBI": [0.65]}, "adsorbate F (which had bonds to 1 Mo) to surface Ti (which had bonds to 5 O)": {"ang": [2.06, 2.06], "bond_index_ICOBI": [0.27, 0.27]}}, "height_of_its_lowest_F_over_the_outermost_O_ang": 1.23, "its_most_changed_bonds_free_and_adsorbed_ang": {"Mo–F": [[1.829, 2.01], [1.829, 2.01], [1.829, 1.817], [1.829, 1.838]]}, "largest_move_in_the_slab_but_for_H_ang": {"O": 0.52}, "shortest_distance_to_its_periodic_images_ang": 6.64}, "parts_of_the_energy_eV": {"straining_the_slab": 1.1, "straining_the_adsorbate": 1.99, "joining_the_two_in_those_shapes": -3.74}, "rVV10's_term_within_the_whole_eV": -0.4, "bader_charges_e": {"net_on_the_adsorbate's_atoms": -0.25, "at_its_closest_bonds_before_and_after": {"adsorbate Mo (which had bonds to 6 F)": [3.25, 3.16], "surface O (which had bonds to 3 Ti)": [-1.23, -1.19], "adsorbate F (which had bonds to 1 Mo)": [-0.54, -0.66], "surface Ti (which had bonds to 5 O)": [2.29, 2.34]}}, "dipole_of_the_free_adsorbate_debye": 0.0, "shift_of_the_vacuum_level_on_adsorption_eV": 0.71, "other_relaxed_structures": [{"binding": "2 of its F are each bonded to 1 Ti of the surface.", "closest_bonds": ["adsorbate F (which had bonds to 1 Mo) to surface Ti (which had bonds to 5 O), 2.52 Å", "adsorbate F (which had bonds to 1 Mo) to surface Ti (which had bonds to 5 O), 2.52 Å"], "energy_from_the_same_zero_eV": -0.6}], "structure": {"about": "In Å, from the slab's nearest atom, with z along the outward normal.", "cell_ang": [[11.325, 0.0, 0.0], [0.0, 10.247, 0.0], [0.0, 0.0, 34.0]], "adsorbate": ["Mo 1.98 -0.49 2.62", "F 0.82 -0.30 4.04", "F 1.98 -2.29 2.84", "F 3.14 -0.30 4.04", "F 3.84 -0.73 1.92", "F 0.11 -0.73 1.92", "F 1.98 1.33 2.45"], "nearest_atoms_of_the_slab": ["Ti 0.00 0.00 0.00", "Ti 3.95 0.00 0.00", "O 1.98 -0.47 0.55", "O 1.98 -3.57 0.66", "O 4.01 1.67 0.73", "O -0.05 1.67 0.73", "O -1.82 -0.51 0.00", "O 5.78 -0.51 0.00", "O 3.80 -1.90 -0.73", "O 0.15 -1.89 -0.73", "O 5.71 -3.51 0.66", "O -1.76 -3.51 0.66", "O 1.98 3.12 -0.67", "Ti 1.98 -2.44 -0.77", "Ti 5.74 -2.36 -0.75", "Ti -1.79 -2.36 -0.75", "O 3.78 0.90 -1.60", "O 0.17 0.90 -1.60"]}}, "orbital_levels_from_the_vacuum_eV": {"about": "A thin slab's edges differ from a thick crystal's, and may be those of either face. An empty level within 1.2 eV of the vacuum is left out.", "r²SCAN+rVV10": {"clean_slab_over_the_whole_zone": {"highest_filled": -7.73, "lowest_empty": -4.96}, "free_adsorbate": {"highest_filled": -11.13, "lowest_empty": -6.26}, "clean_slab_on_the_mesh": {"highest_filled": -7.85, "lowest_empty": -4.96}, "with_the_adsorbate_on_the_mesh": {"highest_filled": -8.55, "lowest_empty": -6.41, "shares_of_those_on_the_adsorbate": [0.0, 0.98]}}, "HSE06": {"clean_slab_over_the_whole_zone": {"highest_filled": -8.46, "lowest_empty": -4.55}, "free_adsorbate": {"highest_filled": -12.32, "lowest_empty": -6.09}, "clean_slab_on_the_mesh": {"highest_filled": -8.58, "lowest_empty": -4.55}, "with_the_adsorbate_on_the_mesh": {"highest_filled": -9.31, "lowest_empty": -6.19, "shares_of_those_on_the_adsorbate": [0.0, 0.99]}}}, "runs_below": "They are those on the slab with its adsorbate, and any that ran out of memory. The references' had like inputs, and are left out with their warnings. The first steps were stopped after six on purpose, which the DFT code can call a failure.", "run_times": ["relaxations with a learned potential, and not DFT (151 atoms): 20 s on one shared H100.", "search for poses with the learned potential PET-MAD-S 1.6.0 and D3 (151 atoms): 1,885 s on 16 vCPUs (AMD EPYC).", "r²SCAN+rVV10 first steps from several poses in the DFT code, 4 runs (151 atoms): 205 to 426 s each on 8 vCPUs (AMD EPYC).", "r²SCAN+rVV10 relaxation, 3 runs (151 atoms): 52 to 127 s each on 8 vCPUs (AMD EPYC).", "r²SCAN+rVV10 single point, 3 runs (151 atoms): 269 to 494 s each on 8 vCPUs (AMD EPYC).", "rev-vdW-DF2 and RPBE single points, 2 runs (151 atoms): 56 to 62 s each on 8 vCPUs (AMD EPYC).", "HSE06 single point, 2 runs (151 atoms): 17 s each on one H200.", "ωB97M-V single point (151 atoms): 32 s on one H100.", "ωB97M-V single point (151 atoms): 28 s on one H200."]}